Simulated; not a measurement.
{"formula": "Cs2O2", "space_group": "Immm", "property": "point defect", "of": {"defect": "C on O's site"}, "method": {"name": "DD-RSH-CAM supercell at one k-point, with the atoms held where r²SCAN+rVV10 left them after a search in PBEsol, and corrected for its size", "program": "VASP 6.6.1, with our DFT code for the band gap and the permittivities, and pydefect 0.10.1 for the correction", "known_error": "Four deep acceptors' levels were 0.4 to 1.2 eV deeper than measured."}, "notes": ["Charges from +2 to −2 were calculated, in a supercell of 48 atoms whose images lie 9.8 Å apart. There, at one mean-value k-point, away from Γ, VASP relaxed 18 defect structures with PBEsol, and then, with r²SCAN+rVV10, the best at each charge that the defect held. A relaxation stops, often at its first step in the second functional, once it is predicted to gain under 4 meV more in the first or 8 meV in the second, and that gain is counted. One that runs out of steps may have up to 50 meV left. The size correction (after Kumagai and Oba) uses a static permittivity of 6.7 to 7.4 by axis.", "VASP then ran DD-RSH-CAM on four of the defect's structures and on the perfect cell, with the atoms held. Those are the states that were stable in r²SCAN or might become so, and the hybrid hasn't tested any other charge. The valence-band top is the perfect cell's highest level, moved by r²SCAN's step from its k-point to the true top, and the gap of 5.3 eV is DD-RSH-CAM's by our DFT code. DD-RSH-CAM's share of exact exchange falls from 100% at short range to 33% at long range, which is the inverse of the crystal's electronic permittivity, and is half way between at 0.4 Å.", "Only the nearest neighbours are listed, so longer bonds may be left out.", "The remaining notes are on the crystal's structure and ground state.", "The gap in r²SCAN+rVV10 is typically 20 to 30% too narrow, by our tests."], "caution": "Some of these results are doubtful; see the notes after them.", "values": {"host_band_gap_eV": 5.31, "stable_charges": [2, 0], "further_charges_may_be_stable": true, "transition_levels": [{"charges": "+2/0", "above_valence_band_eV": 0.36, "below_conduction_band_eV": 4.95}]}, "structure": {"cell": {"a": 4.258, "b": 6.384, "c": 7.483}, "sites": [["Cs", "4i", 0, 0, 0.2517], ["O", "4g", 0, 0.383, 0]], "relaxed_in": "r²SCAN+rVV10", "starting_structure": "a measured one from the Crystallography Open Database"}, "ground_state": {"method": "r²SCAN+rVV10", "program": "our DFT code", "energy_above_hull_meV_per_atom": 0, "magnetic_order": "none"}, "notes_on_the_results": {"notes": ["A charge of −1 isn't counted, since its last carriers may belong to the host, and stay near the defect only in so small a cell. But it may be a real state of the defect.", "As the Fermi level rises through the gap, the defect's charge seems to go from +2 to 0, then −1. (+2/0) lies 0.36 eV above the valence-band top and 4.95 eV below the conduction-band bottom. It takes more than one electron at once (negative U), and there the charge +1 lies 0.51 eV higher. (0/−1) isn't settled, and came out 4.69 eV above the valence-band top and 0.62 eV below the conduction-band bottom.", "Counting from the valence-band top, the study from r²SCAN+rVV10's energies, in HSE06's gap of 3.2 eV, has no level in the gap.", "At a charge of −1, with one unpaired electron and 71% of the atoms' spin on six Cs, it has 2 O at 1.29 to 1.33 Å, where O had 1 O at 1.49 Å, and one O atom has moved 3.1 Å towards the defect's site. At a charge of 0, it has 2 O at 1.29 to 1.33 Å, where O had 1 O at 1.49 Å, and one O atom has moved 3.1 Å towards the defect's site. At a charge of +2, it has 1 O at 1.17 Å, where O had 1 O at 1.49 Å.", "At a charge of +2, DD-RSH-CAM leaves a force of 5.2 eV/Å, net of any in the perfect cell, on an atom, so that state might gain up to some tenths of an eV by relaxing.", "In the study in r²SCAN, the last hole at a charge of +2 is bound hardly more deeply, if at all, than one that traps itself in the perfect crystal, which gains 0.45 eV with its self-interaction avoided. So it may belong or pass to the host, and that charge may not be stable. In our tests on nine oxides of Zn, Cd or main-group metals, DD-RSH-CAM's gap was always wider than the measured one, by 0.7 eV on average. So this gap may be too wide, and levels may lie nearer one edge or both than is given."]}, "run_times": {"this_property": ["Our DFT code, r²SCAN DFPT permittivity and Born charges with their ground state (4 atoms, 160 k-points, further k-points of its own for the field's response): 12 s on 4 vCPUs (AMD EPYC).", "Our DFT code, RPA@r²SCAN dielectric matrix at one q-point with its ground state (4 atoms, 2×2×2 k-mesh, 913 empty bands, 150 eV screening cutoff): 5 s on 16 vCPUs (AMD EPYC).", "Our DFT code, DD-RSH-CAM single point (4 atoms, 108 k-points): 21 s on 16 vCPUs (AMD EPYC).", "Our DFT code, DD-RSH-CAM's screened stand-in single point with band energies (4 atoms, 108 k-points, bands at 2 k-points): 28 s on 16 vCPUs (Intel Xeon).", "Our DFT code, r²SCAN single point, 2 runs (4 atoms): 4 s (96 k-points) and 6 s (360 k-points) on 4 vCPUs (AMD EPYC).", "Our DFT code, r²SCAN single point with band energies, 3 runs (4 atoms, 96 k-points): from 4 s (bands at 15 k-points) to 7 s (bands at 126 k-points) on 4 vCPUs (AMD EPYC), summing to 15 s.", "Our DFT code, HSE06 single point with band energies (4 atoms, 108 k-points, bands at 2 k-points): 27 s on 16 vCPUs (Intel Xeon).", "Our DFT code, r²SCAN single point with band energies (4 atoms, 192 k-points, bands at 4 k-points): 3 s on 4 vCPUs (AMD EPYC 9R45).", "Our DFT code, r²SCAN DFPT Γ-point phonons, permittivity and Born charges with their ground state (4 atoms, 160 k-points, further k-points of its own for the field's response): 28 s on 4 vCPUs (Intel Xeon 6975P-C).", "pydefect, finite-size charge corrections, 20 runs: 2 to 3 s each on 4 vCPUs (AMD EPYC), summing to 49 s.", "Its runs, timed or not, include those on the perfect crystal, and the semilocal search for the defect's structures."]}}